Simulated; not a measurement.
{"series": "Capture at the levels of Ru_Al in α-Al₂O₃", "what_changes": "the charge", "about": "These values are gathered from the members' own records, and the series may have further members that aren't given here. A pair of members is compared in the methods that have both. The methods disagree on it if two put it in opposite orders, each by more than any stated margin, and it's otherwise too close to tell if one is within that margin. Signs are counted likewise. A percentage is null where the mean size is within the margin. Agreement between methods doesn't show that they're right.", "quantities": [{"quantity": "the level above the valence band, in eV", "methods_and_checks": ["DFT, in supercells of 120 to 224 sites, with the screened hybrid HSE06, r²SCAN with 1/ε∞ of exact exchange (DD-r²SCAN), the middle-range hybrid HISS and plain r²SCAN. Each has its own band edges and its own curves, along the line between the two charges' minima. A small v is a vacancy. HSE06's levels passed their lab check, missing 55 measured ones, mostly in Si, Ge and GaN, by 0.13 eV on average (10% of the gap), while HISS's and r²SCAN's failed it. HSE06's differences within a host missed by 0.14 eV, nearly their own mean size, its only three in oxides were about 0.4 eV too shallow, and no gate oxide or silicon nitride was checked."], "members": [{"member": "(+2/+1)", "HSE06": 1.41, "DD-r²SCAN": 2.26, "HISS": 1.67, "r²SCAN": 0.99}, {"member": "(+1/0)", "HSE06": 2.71, "DD-r²SCAN": 3.64, "HISS": 3.12, "r²SCAN": 2.17}, {"member": "(0/-1)", "HSE06": 4.36, "DD-r²SCAN": 5.37, "HISS": 4.93, "r²SCAN": 3.68}, {"member": "(-1/-2)", "note": "-2 is never the stable charge.", "HSE06": 7.83, "DD-r²SCAN": 8.83, "HISS": 8.52, "r²SCAN": 7.03}, {"member": "(-3/-4)", "note": "-3 is never the stable charge. -4 is never the stable charge. Its own record has further notes.", "HSE06": 7.82, "DD-r²SCAN": 9.3, "HISS": 8.85, "r²SCAN": 6.95}, {"member": "(-4/-5)", "note": "-4 is never the stable charge. Its own record has further notes.", "HSE06": 7.53, "DD-r²SCAN": 8.78, "HISS": 8.36, "r²SCAN": 6.77}], "agreement": {"margin": 0.03, "all methods": {"on_each_member's_sign": {"agree": 6, "disagree": 0}, "on_each_pair's_order": {"agree": 14}}, "DD-r²SCAN against HSE06": {"on_each_member's_sign": {"agree": 6, "disagree": 0}, "on_each_pair's_order": {"agree": 14, "disagree": 0}, "mean_difference": 1.09, "mean_absolute_difference_as_percent_of_the_mean_size": 20.6, "mean_absolute_difference_in_changes_between_members_as_percent_of_their_mean_size": 8.1}, "HISS against HSE06": {"on_each_member's_sign": {"agree": 6, "disagree": 0}, "on_each_pair's_order": {"agree": 14, "disagree": 0}, "mean_difference": 0.632, "mean_absolute_difference_as_percent_of_the_mean_size": 12.0, "mean_absolute_difference_in_changes_between_members_as_percent_of_their_mean_size": 10.3}, "r²SCAN against HSE06": {"on_each_member's_sign": {"agree": 6, "disagree": 0}, "on_each_pair's_order": {"agree": 14, "disagree": 0}, "mean_difference": -0.678, "mean_absolute_difference_as_percent_of_the_mean_size": 12.9, "mean_absolute_difference_in_changes_between_members_as_percent_of_their_mean_size": 6.1}}}, {"quantity": "the mean of the two charges' relaxation energies, in eV", "methods_and_checks": ["DFT, in supercells of 120 to 224 sites, with the screened hybrid HSE06, r²SCAN with 1/ε∞ of exact exchange (DD-r²SCAN), the middle-range hybrid HISS and plain r²SCAN. Each has its own band edges and its own curves, along the line between the two charges' minima. A small v is a vacancy. These missed their lab check: 20 in HSE06, mostly in GaN, were too large by 0.17 eV on average (53% of their mean), as an offset and not a factor, though changes within a host were good to 28%."], "members": [{"member": "(+2/+1)", "DD-r²SCAN": 1.08, "HISS": 1.09, "r²SCAN": 0.92}, {"member": "(+1/0)", "HSE06": 1.02, "DD-r²SCAN": 1.08, "HISS": 1.09, "r²SCAN": 0.96}, {"member": "(0/-1)", "HSE06": 1.08, "DD-r²SCAN": 1.13, "HISS": 1.14, "r²SCAN": 1.05}, {"member": "(-1/-2)", "note": "-2 is never the stable charge. HSE06's and r²SCAN's rest on an extended curve.", "HSE06": 1.69, "DD-r²SCAN": 1.76, "HISS": 1.76}, {"member": "(-3/-4)", "note": "-3 is never the stable charge. -4 is never the stable charge. Its own record has further notes. HSE06's, DD-r²SCAN's and r²SCAN's rest on an extended curve.", "HSE06": 2.75, "DD-r²SCAN": 2.88, "HISS": 2.82}, {"member": "(-4/-5)", "note": "-4 is never the stable charge. Its own record has further notes.", "DD-r²SCAN": 1.37, "HISS": 1.37, "r²SCAN": 1.29}]}, {"quantity": "the classical barrier to capturing an electron, in eV, where the level is in the gap and the curves give one under 2.5", "methods_and_checks": ["DFT, in supercells of 120 to 224 sites, with the screened hybrid HSE06, r²SCAN with 1/ε∞ of exact exchange (DD-r²SCAN), the middle-range hybrid HISS and plain r²SCAN. Each has its own band edges and its own curves, along the line between the two charges' minima. A small v is a vacancy. These missed their lab check: half of 16 in HSE06 were 0.12 to 2.3 eV where the measured activation energy is under 0.09, so a high one doesn't show that the real capture is slow."], "members": [{"member": "(+2/+1)", "note": "HSE06's is over 2.5."}, {"member": "(+1/0)", "note": "HSE06's is over 2.5."}, {"member": "(0/-1)"}, {"member": "(-1/-2)", "note": "-2 is never the stable charge. DD-r²SCAN's, HISS's and r²SCAN's rest on an extended curve.", "DD-r²SCAN": 0.03}, {"member": "(-3/-4)", "note": "-3 is never the stable charge. -4 is never the stable charge. Its own record has further notes."}, {"member": "(-4/-5)", "note": "-4 is never the stable charge. Its own record has further notes.", "DD-r²SCAN": 0.0, "HISS": 0.02}]}, {"quantity": "the classical barrier to capturing a hole, in eV, where the level is in the gap and the curves give one under 2.5", "methods_and_checks": ["DFT, in supercells of 120 to 224 sites, with the screened hybrid HSE06, r²SCAN with 1/ε∞ of exact exchange (DD-r²SCAN), the middle-range hybrid HISS and plain r²SCAN. Each has its own band edges and its own curves, along the line between the two charges' minima. A small v is a vacancy. These missed their lab check: half of 16 in HSE06 were 0.12 to 2.3 eV where the measured activation energy is under 0.09, so a high one doesn't show that the real capture is slow."], "members": [{"member": "(+2/+1)", "HSE06": 0.05, "HISS": 0.09, "r²SCAN": 0.0}, {"member": "(+1/0)", "note": "HSE06's, DD-r²SCAN's, HISS's and r²SCAN's rest on an extended curve."}, {"member": "(0/-1)", "note": "HSE06's and r²SCAN's rest on an extended curve."}, {"member": "(-1/-2)", "note": "-2 is never the stable charge. HSE06's is over 2.5."}, {"member": "(-3/-4)", "note": "-3 is never the stable charge. -4 is never the stable charge. Its own record has further notes. HSE06's is over 2.5."}, {"member": "(-4/-5)", "note": "-4 is never the stable charge. Its own record has further notes. HSE06's is over 2.5."}]}]}